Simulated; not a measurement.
{"formula": "Zn6Ga", "space_group": "R-3", "property": "Bader charges", "method": {"name": "r²SCAN, with Bader's analysis of the density", "program": "our DFT code", "known_error": "In our tests on over 100 crystals, our DFT code's and VASP's mean charges of an element differed by 0.01 e in the median, and by about 0.3 e at most, in perchlorates, where our DFT code's match a calculation with all the electrons."}, "notes": ["A Bader charge is not an oxidation state: in a salt it's usually smaller, and in an alloy it also counts how the atoms share the space.", "Our own script averages the atoms' charges, and gives any maximum of the density on a bond between two like atoms of a non-metal or metalloid to those atoms.", "Electrons between the atoms, as in an electride, count as an atom's unless the density has a maximum there."], "structure": {"cell": {"a": 11.11, "c": 3.104}, "sites": [["Zn", "18f", 0.0446, 0.2402, 0.4168], ["Ga", "3a", 0, 0, 0]], "relaxed_in": "r²SCAN", "starting_structure": "a calculated one from the Alexandria database"}, "values": {"mean_charges_e": {"Zn": 0.01, "Ga": -0.04}, "mean_basin_volumes_Å3": {"Zn": 15.4, "Ga": 18.0}}, "ground_state": {"method": "r²SCAN", "program": "our DFT code", "energy_above_hull_meV_per_atom": 99, "magnetic_order": "none"}, "run_times": {"this_property": ["Our DFT code, r²SCAN single point with Bader charges (7 atoms, 875 k-points): 27 s on 4 vCPUs (AMD EPYC)."]}}